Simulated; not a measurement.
{"material": "amorphous Nb₇₈Ga₁₅Ti₇ oxide", "nominal_atomic_percent": {"Ga": 4.52, "Nb": 23.53, "O": 69.83, "Ti": 2.11}, "how_its_cells_were_made": "The learned potential PET-MAD-S 1.6 cooled 6 melts of about 100 atoms (starting temperature 3200 to 3700 K) at 71 to 81 K/ps, with its pressure corrected to DFT's, to 45% of their starting temperature, and then to 300 K in a few ps. VASP, in r²SCAN+rVV10 without spin, then relaxed each glass's atoms and volume at 0 K. Springs kept the hot anions from pairing. So fast a quench leaves more disorder than a real glass has, and the composition may really crystallise or unmix.", "cell": "Number 5 of 6. One cell's values scatter about the glass's.", "atoms_in_the_cell": {"Ga": 5, "Nb": 23, "O": 69, "Ti": 2}, "structure": {"method": "A learned potential's quench, last relaxed in r²SCAN+rVV10 by our DFT code.", "cubic_cell_side_angstrom": 11.473, "positions_angstrom": {"Ga": [[7.63, 6.41, 10.7], [5.02, 2.85, 10.47], [2.86, 1.25, 0.23], [8.34, 9.89, 8.97], [1.65, 5.06, 4.64]], "Nb": [[8.55, 0.42, 5.95], [0.41, 9.49, 9.68], [10.06, 5.94, 6.46], [1.27, 6.03, 8.94], [8.24, 3.29, 0.76], [7.12, 4.31, 7.99], [10.78, 1.78, 11.21], [5.89, 0.26, 1.55], [0.28, 2.21, 5.3], [1.82, 8.43, 3.96], [2.15, 10.93, 6.56], [7.54, 1.2, 9.44], [1.84, 2.47, 8.71], [8.15, 8.64, 1.62], [4.92, 10.82, 10.12], [5.68, 8.05, 7.85], [8.41, 3.44, 4.43], [4.08, 4.95, 7.0], [9.19, 0.3, 2.17], [4.33, 6.05, 11.3], [5.29, 10.22, 4.93], [0.84, 11.08, 1.64], [7.19, 6.94, 4.68]], "O": [[5.64, 6.3, 3.76], [10.2, 3.14, 4.39], [0.72, 7.7, 9.89], [3.97, 6.9, 1.47], [0.34, 1.65, 9.56], [1.28, 9.38, 2.46], [9.63, 9.7, 2.6], [8.58, 7.83, 0.0], [3.07, 2.51, 10.26], [5.9, 4.51, 6.5], [7.82, 3.47, 2.67], [7.76, 2.54, 8.13], [6.69, 7.02, 6.42], [7.08, 10.81, 10.04], [3.27, 3.54, 7.78], [7.59, 2.17, 5.51], [5.35, 11.33, 3.24], [11.2, 0.35, 2.95], [9.87, 3.47, 11.13], [4.75, 6.47, 8.08], [8.55, 7.62, 3.24], [10.07, 9.72, 9.4], [7.86, 5.08, 0.49], [1.01, 1.64, 0.6], [3.22, 11.35, 10.43], [6.38, 8.74, 4.2], [2.04, 9.2, 5.69], [2.83, 6.13, 10.22], [8.66, 0.63, 3.86], [11.4, 8.4, 4.49], [10.95, 6.35, 8.01], [7.06, 2.65, 10.82], [2.44, 0.94, 7.83], [5.84, 6.88, 10.62], [1.1, 0.44, 5.42], [7.39, 8.44, 8.53], [1.89, 6.62, 3.67], [5.48, 1.16, 9.49], [1.35, 10.05, 8.17], [4.97, 8.94, 6.42], [4.74, 4.31, 0.17], [8.9, 4.51, 6.78], [11.47, 5.45, 5.42], [0.75, 2.85, 6.9], [6.38, 8.14, 1.68], [9.25, 10.18, 5.47], [7.64, 10.51, 1.49], [6.63, 11.1, 5.68], [4.77, 1.54, 0.64], [4.73, 9.34, 9.03], [2.28, 6.11, 7.48], [0.99, 10.18, 11.28], [7.88, 5.65, 9.05], [10.5, 11.45, 0.58], [8.13, 5.31, 4.54], [3.36, 5.05, 5.33], [7.45, 1.35, 1.46], [9.76, 2.11, 1.57], [3.83, 11.19, 5.78], [1.0, 4.25, 9.27], [3.81, 8.85, 3.69], [2.59, 0.2, 1.78], [1.37, 3.3, 4.23], [8.2, 11.43, 7.86], [10.13, 1.28, 6.18], [5.23, 10.33, 0.45], [9.17, 7.46, 5.68], [9.16, 1.09, 10.25], [5.62, 3.99, 9.06]], "Ti": [[9.73, 8.82, 4.35], [4.97, 7.69, 2.81]]}}, "density": {"method": "The volume that VASP's r²SCAN+rVV10 gave after the learned potential's quench.", "known_error": "It was 4% from the measured density (root mean square) in 45 oxide glasses and dense films.", "g_per_cm3": 4.05}, "thermal_conductivity": {"method": "Calculated by the harmonic theory of Allen and Feldman, in r²SCAN+rVV10 without spin, by our plane-wave PAW DFT code. That relaxed the cell's atoms again at its volume, to 0.003 eV/Å, and found its force constants by perturbation theory, at 500 eV and Γ. They were interpolated to 4×4×4 wavevectors, with the long-ranged forces of the Born charges. A mode's diffusivity sums its couplings to the others by the heat flux, and we gave that sum's delta function a Gaussian's standard deviation of 1.1 meV, which is four spacings of the lower half of the modes. The modes have Bose–Einstein statistics, and the structure is frozen at every temperature. Anharmonicity, the long free paths of sound waves, any electrons' heat and a film's interfaces are left out.", "known_error": "It usually reads low, and it failed its check on films. For about 55 bulk oxide glasses at room temperature, it gave a median 0.8 of the measured value, and 0.65 to 1.1 for eight in ten. About a quarter of those were measured as diffusivities, which we multiplied by our own heat capacities. For 19 oxide and nitride films the median was 0.8 too, but that range was 0.5 to 1.6, and it predicted the changes between one laboratory's films no better than assuming none. In–Zn and In–Ga–Zn oxides read 0.45 to 0.75, and no oxide of Hf or Zr could be checked. Other temperatures are nearly unchecked, and the cold values can be much lower still, as Si₃N₄'s was at 100 K.", "cautions": ["Some of these results are doubtful; see the notes after them."], "at_300_k_w_per_m_k": 0.727, "along_x_y_and_z_at_300_k_w_per_m_k": [0.785, 0.711, 0.684], "by_temperature_w_per_m_k": {"100 K": 0.394, "150 K": 0.526, "200 K": 0.616, "250 K": 0.68, "300 K": 0.727, "400 K": 0.788, "500 K": 0.824, "600 K": 0.846}, "notes_on_the_results": {"cautions": ["In this cell, some interpolated modes away from Γ are imaginary, and are left out."]}}, "dielectric_response": {"method": "Perturbation theory in r²SCAN+rVV10 by our DFT code, on a shifted 2×2×2 mesh, with the ions' part from the harmonic modes at Γ. One soft mode can dominate that part in a cell.", "known_error": "These weren't themselves checked against measurements. In 356 oxide cells both constants were a median 2% above those of a method in VASP, whose static constant erred by about 25% against measured oxides. That one was 1.6 to 1.8 times too high for five of nine films with much La or Zr, and only 0.4 to 0.6 of the four highest measured constants, those of Nb₂O₅, SrTa₂O₆, LaLuO₃ and a bismuth borate.", "electronic_dielectric_constant": 4.07, "static_dielectric_constant": 19.8, "mean_born_charges_e": {"Ga": 3.58, "Nb": 5.97, "O": -2.39, "Ti": 4.73}}, "run_times": ["r²SCAN+rVV10 relaxation, perturbation theory with a field and Allen–Feldman sums in our DFT code (99 atoms): 644 s on 16 vCPUs (AMD EPYC)."]}